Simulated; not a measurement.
{"formula": "Sc3Ag2Al", "space_group": "P4/mmm", "property": "electric field gradients and quadrupole couplings", "method": {"name": "r²SCAN", "program": "dft", "known_error": "In our tests on 74 crystals, 83 quadrupole couplings of various elements lay typically 10% from the measured ones, and within 25% four times in five, though small ones can be far off."}, "notes": ["The gradients are for atoms at rest. Vzz is the tensor's principal value of largest size. A coupling is the size of eQVzz/h, for the isotope's tabulated quadrupole moment Q (Stone, IAEA, INDC(NDS)-0833, 2021). A site's number counts its element's sites in the structure's order."], "caution": "Some of these results are doubtful; see the notes after them.", "structure": {"cell": {"a": 3.387, "c": 10.327}, "sites": [["Sc", "1a", 0, 0, 0], ["Sc", "2g", 0, 0, 0.3341], ["Ag", "2h", 0.5, 0.5, 0.1733], ["Al", "1d", 0.5, 0.5, 0.5]], "relaxed_in": "r²SCAN", "starting_structure": "a calculated one from the Open Quantum Materials Database"}, "values": {"sites": {"Sc1": {"Vzz_1e21_V_per_m2": -1.19, "asymmetry": 0.0, "isotope": "45Sc", "quadrupole_coupling_size_MHz": 6.32, "highest_NQR_line_MHz": 1.36}, "Sc2": {"Vzz_1e21_V_per_m2": 0.16, "asymmetry": 0.0, "isotope": "45Sc", "quadrupole_coupling_size_MHz": 0.83, "highest_NQR_line_MHz": 0.178}, "Ag": {"Vzz_1e21_V_per_m2": -0.14, "asymmetry": 0.0}, "Al": {"Vzz_1e21_V_per_m2": -0.86, "asymmetry": 0.0, "Vzz_axis": "along c", "isotope": "27Al", "quadrupole_coupling_size_MHz": 3.05, "highest_NQR_line_MHz": 0.914}}}, "ground_state": {"method": "r²SCAN", "program": "dft", "energy_above_hull_meV_per_atom": 0, "magnetic_order": "none"}, "notes_on_the_results": {"notes": ["By Löwdin's projections, Al's p orbital along the axis of Vzz holds 1.03 electrons, and the two across it 0.85 each on average. These counts move charge from anions to cations, so they compare only between sites with like neighbours, and to about 0.03 electron. In our tests an imbalance of under 0.2 electron followed the gradient poorly.", "At Sc1, Sc2 and Ag, a coarser mesh of k-points may change the gradient by up to a quarter, or by 0.04 × 10²¹ V/m² where it is small."]}, "run_times": {"this_property": ["r²SCAN single point with electric field gradients (6 atoms, 3,380 k-points): 9 s on 16 vCPUs (AMD EPYC).", "r²SCAN single point with electric field gradients (6 atoms, 1,568 k-points): 16 s on 4 vCPUs (AMD EPYC).", "r²SCAN single point (6 atoms, 726 k-points): 8 s on 4 vCPUs (AMD EPYC).", "Together these used 4.0 vCPU-minutes."]}}